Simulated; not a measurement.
{"formula": "MoCr7", "space_group": "R-3m", "property": "plasma frequency and Fermi velocity", "method": {"name": "r²SCAN", "program": "The DFT code and BoltzTraP2 26.3.1", "known_error": "In our tests on 28 metals, its plasma frequencies missed the measured ones by 13% in the median and were mostly too high, most of all in the magnets Fe and FeSn, at 1.7 and 2.6 times the measured."}, "notes": ["BoltzTraP2 interpolated the bands from 12362 irreducible k-points. The sums over the Fermi surface are at 300 K, without spin–orbit coupling. The plasma frequency is Drude's, unscreened. All electrons are taken to have one mean free path λ, which isn't calculated. Correlations that make electrons heavier are left out.", "These are the figures of the magnetic order that is given, and can change much with that order.", "The remaining notes are on the crystal's structure and ground state.", "r²SCAN puts the magnetic metals Cr, Fe and Co too low in energy beside many of their compounds, so one that has been made can seem unstable, most of all where that element is among its competing phases.", "r²SCAN can give a metal moments that are too large, or that the real one lacks, and can choose the wrong order.", "r²SCAN's large moments on Cr made several metals' volumes over 5% too large in our tests."], "structure": {"cell": {"a": 8.448, "c": 10.358}, "sites": [["Mo", "6c", 0, 0, 0.1256], ["Cr", "6c", 0, 0, 0.3762], ["Cr", "18h", 0.1661, 0.8339, 0.4581], ["Cr", "18h", 0.1661, 0.8339, 0.7079]], "relaxed_in": "r²SCAN", "starting_structure": "a calculated one from the Alexandria database"}, "values": {"plasma_frequency_eV": 2.02, "rms_fermi_velocity_1e5_m_per_s": 3.7, "resistivity_times_mean_free_path_1e-16_ohm_m2": 49.0, "lowest_plasma_frequency_eV": 1.99, "highest_plasma_frequency_eV": 2.04, "resistivity_times_mean_free_path_along_best_axis_1e-16_ohm_m2": 48.7, "resistivity_times_mean_free_path_along_worst_axis_1e-16_ohm_m2": 49.5}, "ground_state": {"method": "r²SCAN", "program": "dft", "energy_above_hull_meV_per_atom": 57, "magnetic_order": "antiferromagnetic"}, "notes_on_the_results": {"notes": ["The plasma frequency is 2.04 eV in the ab plane and 1.99 along c, with a root mean square of 2.02. On their own k-mesh, these sums have 0.15 states per eV and atom at the Fermi level.", "The resistivity times λ is 48.7 × 10⁻¹⁶ Ω m² in the ab plane and 49.5 along c, with a harmonic mean of 49.0."]}, "run_times": {"this_property": ["r²SCAN single point with band energies, 64 runs (16 atoms, 500 k-points, spin-polarised): from 25 s (bands at 58 k-points) to 3.5 min (bands at 398 k-points) on 16 vCPUs, summing to 2.5 h.", "BoltzTraP2, band interpolation and Boltzmann transport, 5 runs (16 atoms, 22 bands): from 4 s (58 irreducible k-points) to 34 s (2,036 irreducible k-points) on 4 vCPUs (AMD EPYC), summing to 58 s.", "BoltzTraP2, band interpolation and Boltzmann transport, 2 runs (16 atoms, 22 bands): 2.4 min (6,001 irreducible k-points) and 10 min (12,362 irreducible k-points) on 32 vCPUs.", "Together these used 46 vCPU-hours."]}}